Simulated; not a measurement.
{"formula": "Pd3AuBi6Sb2", "space_group": "R-3", "property": "Bader charges", "method": {"name": "r²SCAN+rVV10, with Bader's analysis of the density", "program": "our DFT code", "known_error": "In our tests on over 100 crystals, our DFT code's and VASP's mean charges of an element differed by 0.01 e in the median, and by about 0.3 e at most, in perchlorates, where our DFT code's match a calculation with all the electrons."}, "notes": ["A Bader charge is not an oxidation state: in a salt it's usually smaller, and in an alloy it also counts how the atoms share the space.", "Our own script averages the atoms' charges, and gives any maximum of the density on a bond between two like atoms of a non-metal or metalloid to those atoms.", "Electrons between the atoms, as in an electride, count as an atom's unless the density has a maximum there.", "The values leave out spin–orbit coupling."], "values": {"mean_charges_e": {"Pd": -0.52, "Au": -0.71, "Bi": 0.33, "Sb": 0.15}, "mean_basin_volumes_Å3": {"Pd": 20.7, "Au": 24.6, "Bi": 27.3, "Sb": 26.9}}, "structure": {"cell": {"a": 9.386, "c": 11.961}, "sites": [["Pd", "9d", 0.5, 0, 0.5], ["Au", "3b", 0, 0, 0.5], ["Bi", "18f", 0.0104, 0.2601, 0.6279], ["Sb", "6c", 0, 0, 0.1232]], "relaxed_in": "r²SCAN+rVV10", "starting_structure": "a calculated one, made by putting other elements into a structure from the Materials Project or the Crystallography Open Database and relaxing it with the learned potential PET-OMat"}, "ground_state": {"method": "r²SCAN+rVV10", "program": "our DFT code", "energy_above_hull_meV_per_atom": 26, "magnetic_order": "none"}, "run_times": {"this_property": ["Our DFT code, r²SCAN+rVV10 single point with Bader charges (12 atoms, 324 k-points): 11 s on 16 vCPUs (AMD EPYC)."]}}